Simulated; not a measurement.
{"formula": "Mg4Pd7Si6", "space_group": "Im-3m", "property": "electric field gradients and quadrupole couplings", "method": {"name": "r²SCAN", "program": "our DFT code", "known_error": "In our tests on 74 crystals, 83 quadrupole couplings of various elements lay typically 10% from the measured ones, and within 25% four times in five, though small ones can be far off."}, "notes": ["The gradients are for atoms at rest. Vzz is the tensor's principal value of largest size. A coupling is the size of eQVzz/h, for the isotope's tabulated quadrupole moment Q (Stone, IAEA, INDC(NDS)-0833, 2021). A site's number counts its element's sites in the structure's order."], "caution": "Some of these results are doubtful; see the notes after them.", "values": {"sites": {"Mg": {"Vzz_1e21_V_per_m2": 2.45, "asymmetry": 0.0, "Vzz_axis": "along ⟨111⟩", "isotope": "25Mg", "quadrupole_coupling_size_MHz": 11.8, "highest_NQR_line_MHz": 3.54}, "Pd1": {"Vzz_1e21_V_per_m2": 0.0}, "Pd2": {"Vzz_1e21_V_per_m2": 0.06, "asymmetry": 0.0, "isotope": "105Pd", "quadrupole_coupling_size_MHz": 1.03, "highest_NQR_line_MHz": 0.309}, "Si": {"Vzz_1e21_V_per_m2": -0.15, "asymmetry": 0.0}}}, "structure": {"cell": {"a": 8.049}, "sites": [["Mg", "8c", 0.25, 0.25, 0.25], ["Pd", "2a", 0, 0, 0], ["Pd", "12d", 0.25, 0, 0.5], ["Si", "12e", 0.3193, 0, 0]], "relaxed_in": "r²SCAN", "starting_structure": "a guess, made by putting other elements into another crystal's structure, and relaxing or resizing it with learned potentials"}, "ground_state": {"method": "r²SCAN", "program": "our DFT code", "energy_above_hull_meV_per_atom": 0, "magnetic_order": "none"}, "notes_on_the_results": {"notes": ["Among the atoms of Mg, Vzz lies along 4 different directions.", "The gradient at Pd2 is what is left of large parts that cancel. In our repeats of gradients over 0.3 × 10²¹ V/m² that passed our other checks, our DFT code's and VASP's sizes differed by over a quarter at 3 of 36 sites of Pd and 12 of 55 of Pt.", "At Pd2 and Si, a coarser mesh of k-points may change the gradient by up to a quarter, or by 0.04 × 10²¹ V/m² where it is small."]}, "run_times": {"this_property": ["Our DFT code, r²SCAN single point with electric field gradients, 2 runs (17 atoms): 16 s (7×7×7 k-mesh) and 23 s (9×9×9 k-mesh) on 4 vCPUs (AMD EPYC)."]}}